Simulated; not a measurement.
{"material": "amorphous SiO₂/largely crystalline HfO₂ with an oxide layer of 50% Hg and 50% Sn", "family": "dipole layers between amorphous silica and largely crystalline hafnia", "design": {"dopant": "Hg", "codopant": "Sn", "share": 50}, "added_cations_1e14_per_cm2": {"Hg": 3.63, "Sn": 3.63}, "method": "Learned potentials made this structure. NEP89 quenched the two films, and PET-MAD relaxed them, and then, with every mass set to 25 u, melted the middle of the stack at 5000 K, held it at 3200 K for 4.5 ps, cooled it to 1400 K in 9 ps and then to 100 K, and relaxed it. r²SCAN at 500 eV (PAW, Γ point, dipole correction) then relaxed it for up to 12 steps, towards 0.12 eV/Å. Atoms tagged 0 stayed where the potentials put them, and those tagged 2 moved as one body. The undoped stacks' and crystalline oxides' values were calculated beforehand in the DFT code, with the same PAW files. A threshold shift is the vacuum step of a blank, which is the same stack with a layer of HfO₂, less this stack's.", "check_against_measurements": "This method missed its check: for six elements, differences between mean shifts were 0.32 V off, where 0.25 was allowed and predicting no change gives 0.44. That supports a large change's direction, and not its size. The other quantities are unchecked. No measured shift was compared for Hg. No measured shift was compared for Sn.", "limits": "There is no silicon channel, gate metal or fixed charge, and the layer was put at the interface by hand. The potentials have no explicit long-range electrostatics. PET-MAD's energies favour large dipoles more than r²SCAN's do, so it probably exaggerates differences between layers. The slab's free faces can set its gap. The melt's height is fixed by an assumed volume for each oxide, which the added thickness mostly repeats.", "note": "This is one small glass. Its step scatters from glass to glass by 0.6 to 1.2 V, depending on the layer, so only the mean of many is a prediction. A state's shares are as the DFT code divides it among the atoms, and another division would give other shares.", "zero_of_the_shifts": "The blank only adds HfO₂ to HfO₂, which should shift nothing, yet its vacuum step lies 0.26 ± 0.05 V from that of the stack with no layer, for an unknown cause. So the zero of these shifts is unsure by about that much, and those from the blank were mostly more negative than the measured ones.", "threshold_shift_of_all_cells_V": {"mean": -0.387, "standard_error": 0.074, "cells": 104, "mean_from_the_stack_with_no_layer": -0.126}, "r2SCAN": {"vacuum_step_hafnia_less_silica_eV": -1.531, "slab_gap_eV": 2.385, "highest_filled_state_shares": {"O": 0.88, "Si": 0.02, "Hf": 0.0, "Sn": 0.01, "Hg": 0.09}, "lowest_empty_state_shares": {"O": 0.55, "Si": 0.01, "Hf": 0.04, "Sn": 0.22, "Hg": 0.18}, "threshold_shift_V": -0.323, "largest_force_left_eV_per_angstrom": 0.069, "dopants": {"Hg": {"effective_coordination_number": 2.26, "oxygen_bond_angstrom": 2.065, "share_of_its_oxygens_on_Si": 0.22, "share_of_its_oxygens_on_Hf": 0.56}, "Sn": {"effective_coordination_number": 4.59, "oxygen_bond_angstrom": 2.001, "share_of_its_oxygens_on_Si": 0.38, "share_of_its_oxygens_on_Hf": 0.44}}, "Si_O_Si_bridges": 44, "oxygens_on_one_Si": 8, "O_O_bonds": 0}, "structure_from_the_learned_potentials": {"cell_angstrom": [10.5, 10.5, 29.0], "elements": "O O O O O O O O O O Si O O Si O Si O Si Si Si O O Si O Si Si O O O O O O O O O Si Si Si Si O O O O Si Si Si Si O O O O O O Si O Si Si Si O Si Si O O O Si O O O O O O O Hf O O Hf O O O Hf Hf O Hf O Hf Hf Hf Hf O Hf O O Hf O O O Hf Hf Hf O O O O O O O O O O O O Hf Hf O Hf Hf O O O Hf O O Hf O O O O O Hf O O O O O O Hf O O Hf O O O O Hf Sn Hg O Hg Hg O Sn O O O O O O O Hg O O O Sn Sn", "tags": "00000010100110011001011100111000000101111111001101010010101110101011111111121122221111221121212211222221111222121122121111112121212212212211222211111111111111111111", "positions_angstrom": [[5.554, 1.892, 6.117], [6.562, 4.452, 5.609], [10.26, 9.547, 7.555], [0.335, 1.472, 8.673], [4.855, 10.169, 7.482], [3.696, 0.195, 5.141], [9.575, 4.384, 11.522], [0.95, 10.071, 5.228], [1.256, 8.585, 12.473], [6.982, 8.707, 7.583], [5.445, 3.518, 6.411], [3.466, 7.069, 13.637], [4.623, 0.367, 11.878], [2.313, 3.588, 6.045], [0.058, 5.784, 7.82], [3.656, 6.683, 9.376], [2.905, 3.902, 11.676], [0.138, 5.9, 6.206], [1.889, 1.726, 8.277], [4.449, 7.202, 12.377], [4.656, 7.613, 8.387], [2.1, 6.941, 8.942], [9.966, 6.478, 14.716], [8.011, 3.739, 9.483], [2.177, 0.62, 5.601], [10.296, 10.442, 8.883], [7.033, 3.992, 11.888], [1.967, 0.567, 12.033], [8.62, 1.944, 11.359], [8.821, 9.131, 5.524], [3.919, 3.954, 5.954], [5.776, 3.847, 8.001], [0.394, 7.495, 5.856], [2.238, 0.575, 7.21], [6.264, 9.827, 5.341], [5.744, 9.774, 11.463], [7.304, 8.705, 5.969], [3.361, 0.518, 12.896], [0.813, 5.977, 9.23], [10.116, 6.394, 13.088], [8.842, 0.001, 9.61], [6.258, 5.638, 9.961], [3.78, 7.225, 10.903], [2.716, 3.877, 10.075], [7.601, 5.665, 6.051], [6.919, 4.729, 8.805], [8.618, 0.351, 11.195], [5.448, 8.493, 12.404], [7.612, 5.646, 7.674], [3.733, 5.022, 9.398], [9.173, 5.46, 5.605], [9.869, 10.318, 12.056], [2.057, 3.175, 7.592], [10.387, 9.056, 6.012], [0.836, 9.778, 9.99], [5.102, 0.3, 5.997], [6.655, 5.54, 11.539], [5.566, 8.991, 8.347], [1.24, 4.51, 9.754], [0.881, 9.894, 11.63], [8.336, 3.455, 11.053], [7.103, 7.134, 5.514], [5.464, 5.947, 12.493], [1.957, 2.213, 5.179], [9.537, 6.018, 11.654], [1.336, 4.87, 5.695], [5.712, 9.474, 9.873], [7.974, 6.48, 11.666], [3.528, 1.938, 13.687], [10.323, 6.618, 10.369], [2.754, 2.248, 9.605], [8.903, 7.634, 15.177], [4.878, 2.918, 18.534], [10.174, 1.683, 18.381], [8.444, 4.491, 19.969], [1.402, 7.212, 22.327], [8.408, 2.42, 16.492], [10.401, 2.45, 13.948], [8.402, 5.846, 23.802], [10.152, 4.547, 23.431], [4.904, 1.963, 22.33], [4.904, 5.844, 23.799], [10.179, 5.6, 19.654], [8.418, 1.697, 20.239], [1.422, 2.896, 18.558], [8.509, 8.216, 18.455], [6.65, 9.796, 23.429], [6.655, 4.55, 23.43], [9.431, 5.078, 15.328], [6.721, 0.275, 19.815], [6.651, 8.323, 22.037], [1.322, 2.643, 16.418], [1.401, 1.961, 22.331], [1.44, 6.967, 20.045], [1.401, 8.652, 23.852], [8.4, 0.594, 23.806], [4.782, 8.049, 18.244], [10.191, 0.277, 19.754], [10.15, 9.798, 23.43], [3.153, 3.073, 22.045], [10.152, 3.073, 22.043], [8.399, 8.653, 23.849], [4.906, 3.403, 23.856], [3.099, 1.589, 18.336], [5.049, 7.764, 16.24], [8.481, 6.989, 20.158], [4.791, 6.938, 20.054], [4.899, 0.594, 23.801], [10.152, 8.323, 22.04], [3.152, 8.324, 22.039], [1.378, 4.416, 19.933], [8.402, 7.211, 22.324], [3.137, 5.526, 19.693], [1.41, 9.629, 19.884], [4.901, 7.212, 22.325], [3.153, 4.547, 23.432], [1.413, 1.645, 20.234], [1.403, 5.842, 23.8], [3.238, 9.911, 14.06], [6.643, 5.571, 19.697], [10.122, 6.952, 18.137], [4.887, 4.429, 19.992], [1.348, 8.284, 18.292], [3.16, 9.292, 18.192], [8.403, 3.404, 23.856], [8.367, 9.615, 19.924], [10.149, 5.794, 21.844], [10.153, 9.45, 18.128], [8.402, 1.961, 22.331], [4.924, 1.647, 20.187], [1.401, 3.401, 23.859], [3.144, 0.545, 21.845], [5.122, 9.62, 19.608], [3.152, 5.796, 21.845], [10.148, 0.545, 21.846], [3.202, 0.198, 19.724], [4.902, 8.652, 23.853], [6.649, 0.546, 21.845], [8.447, 2.991, 18.602], [6.755, 1.643, 18.363], [1.399, 0.593, 23.804], [6.654, 5.795, 21.842], [6.655, 3.074, 22.042], [3.15, 9.799, 23.43], [10.04, 3.273, 15.677], [3.855, 5.64, 16.098], [3.192, 4.085, 18.148], [1.362, 3.253, 12.806], [6.908, 7.567, 15.476], [6.728, 7.108, 18.305], [2.046, 8.294, 14.278], [1.007, 6.787, 15.154], [5.05, 4.54, 14.832], [6.637, 4.128, 18.229], [7.243, 10.268, 11.765], [1.541, 9.095, 16.104], [5.117, 2.071, 16.575], [6.525, 1.252, 14.482], [1.575, 0.612, 16.104], [7.174, 9.74, 17.429], [3.102, 6.746, 17.952], [10.143, 4.138, 18.026], [5.074, 2.627, 14.648], [6.925, 0.972, 16.413]]}, "structure_after_r2SCAN": {"cell_angstrom": [10.5, 10.5, 29.0], "elements": "O O O O O O O O O O Si O O Si O Si O Si Si Si O O Si O Si Si O O O O O O O O O Si Si Si Si O O O O Si Si Si Si O O O O O O Si O Si Si Si O Si Si O O O Si O O O O O O O Hf O O Hf O O O Hf Hf O Hf O Hf Hf Hf Hf O Hf O O Hf O O O Hf Hf Hf O O O O O O O O O O O O Hf Hf O Hf Hf O O O Hf O O Hf O O O O O Hf O O O O O O Hf O O Hf O O O O Hf Sn Hg O Hg Hg O Sn O O O O O O O Hg O O O Sn Sn", "tags": "00000010100110011001011100111000000101111111001101010010101110101011111111121122221111221121212211222221111222121122121111112121212212212211222211111111111111111111", "positions_angstrom": [[5.554, 1.892, 6.117], [6.562, 4.452, 5.609], [10.26, 9.547, 7.555], [0.335, 1.472, 8.673], [4.855, 10.169, 7.482], [3.696, 0.195, 5.141], [9.619, 4.377, 11.457], [0.95, 10.071, 5.228], [1.365, 8.655, 12.423], [6.982, 8.707, 7.583], [5.445, 3.518, 6.411], [3.566, 7.084, 13.609], [4.729, 0.459, 11.781], [2.313, 3.588, 6.045], [0.058, 5.784, 7.82], [3.661, 6.69, 9.338], [3.137, 3.956, 11.563], [0.138, 5.9, 6.206], [1.889, 1.726, 8.277], [4.514, 7.217, 12.322], [4.656, 7.613, 8.387], [2.109, 6.968, 8.917], [10.17, 6.592, 14.602], [7.995, 3.713, 9.475], [2.177, 0.62, 5.601], [10.296, 10.442, 8.883], [7.087, 4.001, 11.905], [2.054, 0.645, 12.002], [8.628, 1.939, 11.355], [8.821, 9.131, 5.524], [3.919, 3.954, 5.954], [5.776, 3.847, 8.001], [0.394, 7.495, 5.856], [2.238, 0.575, 7.21], [6.264, 9.827, 5.341], [5.808, 9.808, 11.427], [7.304, 8.705, 5.969], [3.48, 0.607, 12.811], [0.842, 5.989, 9.207], [10.332, 6.373, 12.992], [8.862, -0.021, 9.634], [6.319, 5.655, 9.978], [3.795, 7.184, 10.879], [2.804, 3.898, 9.986], [7.601, 5.665, 6.051], [6.919, 4.729, 8.805], [8.673, 0.349, 11.215], [5.448, 8.543, 12.352], [7.612, 5.646, 7.674], [3.776, 5.044, 9.264], [9.173, 5.46, 5.605], [9.954, 10.374, 12.067], [2.057, 3.175, 7.592], [10.387, 9.056, 6.012], [0.88, 9.818, 9.975], [5.102, 0.3, 5.997], [6.74, 5.554, 11.548], [5.566, 8.991, 8.347], [1.312, 4.544, 9.767], [0.963, 9.971, 11.605], [8.366, 3.449, 11.037], [7.103, 7.134, 5.514], [5.553, 6.007, 12.47], [1.957, 2.213, 5.179], [9.62, 6.002, 11.619], [1.336, 4.87, 5.695], [5.767, 9.486, 9.853], [8.064, 6.475, 11.723], [3.699, 1.999, 13.641], [10.342, 6.635, 10.321], [2.786, 2.252, 9.578], [9.18, 7.829, 14.974], [5.308, 3.08, 18.345], [10.602, 1.842, 18.192], [8.887, 4.646, 19.752], [1.843, 7.366, 22.116], [8.805, 2.532, 16.322], [10.627, 2.697, 13.866], [8.842, 6.001, 23.592], [10.593, 4.701, 23.221], [5.345, 2.117, 22.12], [5.345, 5.998, 23.589], [10.6, 5.766, 19.44], [8.838, 1.851, 20.036], [1.866, 3.04, 18.35], [8.917, 8.385, 18.222], [7.091, 9.95, 23.218], [7.095, 4.705, 23.219], [9.587, 5.248, 15.277], [7.138, 0.434, 19.619], [7.091, 8.477, 21.827], [1.729, 2.793, 16.223], [1.842, 2.115, 22.121], [1.872, 7.118, 19.852], [1.841, 8.806, 23.642], [8.84, 0.748, 23.596], [5.191, 8.213, 18.032], [10.605, 0.428, 19.552], [10.59, 9.952, 23.22], [3.594, 3.227, 21.835], [10.593, 3.227, 21.833], [8.84, 8.807, 23.639], [5.346, 3.558, 23.646], [3.525, 1.731, 18.118], [5.368, 7.949, 16.028], [8.9, 7.145, 19.939], [5.214, 7.1, 19.838], [5.339, 0.748, 23.591], [10.593, 8.477, 21.829], [3.592, 8.478, 21.829], [1.783, 4.572, 19.703], [8.842, 7.365, 22.114], [3.558, 5.682, 19.494], [1.828, 9.796, 19.685], [5.342, 7.366, 22.115], [3.594, 4.701, 23.222], [1.858, 1.803, 20.024], [1.843, 5.997, 23.59], [3.407, 9.971, 13.946], [7.076, 5.741, 19.48], [10.537, 7.115, 17.934], [5.32, 4.593, 19.793], [1.752, 8.455, 18.101], [3.573, 9.445, 18.004], [8.843, 3.558, 23.646], [8.768, 9.77, 19.703], [10.59, 5.949, 21.634], [10.555, 9.617, 17.947], [8.843, 2.115, 22.121], [5.354, 1.806, 19.985], [1.842, 3.555, 23.649], [3.585, 0.7, 21.635], [5.556, 9.782, 19.378], [3.593, 5.95, 21.635], [10.588, 0.699, 21.636], [3.624, 0.354, 19.515], [5.342, 8.806, 23.642], [7.09, 0.7, 21.635], [8.852, 3.129, 18.409], [7.176, 1.784, 18.157], [1.84, 0.747, 23.594], [7.094, 5.95, 21.632], [7.095, 3.228, 21.832], [3.591, 9.953, 23.22], [10.411, 3.517, 15.616], [4.205, 5.785, 15.912], [3.622, 4.234, 17.967], [1.588, 3.405, 12.71], [7.2, 7.806, 15.255], [7.139, 7.266, 18.079], [2.206, 8.381, 14.195], [1.193, 6.891, 15.071], [5.24, 4.603, 14.602], [7.065, 4.283, 18.038], [7.319, 10.223, 11.787], [1.843, 9.222, 16.012], [5.521, 2.222, 16.397], [6.838, 1.395, 14.278], [1.931, 0.756, 15.954], [7.6, 9.886, 17.152], [3.512, 6.888, 17.74], [10.556, 4.284, 17.764], [5.332, 2.7, 14.464], [7.318, 1.14, 16.194]]}, "run_times": ["melt and quench of 2 cells with the learned potential PET-MAD, 64 runs (164 atoms): 2,399 to 5,592 s each on 4 vCPUs (AMD EPYC, Intel Xeon).", "r²SCAN relaxation, 123 runs (164 atoms): 128 to 1,615 s each on 16 vCPUs (AMD EPYC, Intel Xeon).", "HSE06 single point, 4 runs (164 atoms): 412 to 1,012 s each on 16 vCPUs (AMD EPYC, Intel Xeon)."]}